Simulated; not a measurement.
{"formula": "Ti3Au2Ga3", "space_group": "Immm", "property": "optical response and colour of a metal", "method": {"name": "r²SCAN", "program": "dft", "known_error": "In our tests on 21 metals, its reflectance near 633 nm missed the measured one by 4 percentage points in the median, but by 19 to 28 in copper, TiN and AuAl₂, and in an earlier test by 38 in VN."}, "notes": ["The spectrum is that of independent particles, without local fields or spin–orbit coupling. The free electrons' damping isn't calculated, but taken as 0.1 eV. The transitions between bands are smeared by 0.1 eV, and their lifetimes, which would smooth peaks and dips, are left out.", "A reflectance is a flat surface's at normal incidence, and the colour is that of its mirror reflection in daylight. They and ε are means over polarisations. The film is free-standing and has that mean ε, and the sunlight is AM1.5G. The sphere is far smaller than the wavelength, and a value for a range is a mean over photon energy.", "r²SCAN puts the filled d bands of Au too high, so any transitions from them begin too low, in a true metal by some tenths of an eV.", "The lowest plasmon is taken as the first energy at which ε₁ rises through zero with an ε₂ under 2, or under 5 if that zero is sharp. The strongest peak of energy loss can lie far higher. Over 8 eV ε₁ often grazes zero, so the plasmon can be many eV wide, and another zero could have counted. Its energy hasn't been tested against measurement."], "values": {"unscreened_plasma_energy_of_free_electrons_eV": 2.98, "least_unscreened_plasma_energy_over_polarisations_eV": 2.44, "polarisation_of_plasmon_and_onset": "along a", "lowest_plasmon_eV": 13.77, "interband_onset_eV": null, "reflectance_percent": {"450 nm": 53, "550 nm": 53, "633 nm": 53, "650 nm": 53}, "permittivity_at_633_nm": {"ε1": 3.3, "ε2": 22}, "interband_ε2": {"0.5 eV": 76, "0.75 eV": 48, "1 eV": 39, "1.25 eV": 30, "1.5 eV": 28, "2 eV": 22, "3 eV": 17, "5 eV": 13}, "colour_CIELAB": {"L*": 78, "a*": 1, "b*": 0, "C*": 1}, "sunlight_absorbed_by_an_opaque_piece_percent": 43, "daylight_through_a_10_nm_film_percent": 21, "width_of_hyperbolic_range_eV": 0.0, "absorption_of_a_small_sphere_in_water_um2_per_um3": {"400 to 700 nm": 12, "700 to 1350 nm": 4.8}, "mean_interband_ε2_from_800_to_2500_nm": 41}, "structure": {"cell": {"a": 3.739, "b": 4.166, "c": 16.623}, "sites": [["Ti", "2a", 0, 0, 0], ["Ti", "4j", 0.5, 0, 0.1273], ["Au", "4i", 0, 0, 0.2666], ["Ga", "2c", 0.5, 0.5, 0], ["Ga", "4j", 0.5, 0, 0.385]], "relaxed_in": "r²SCAN", "starting_structure": "a calculated one from the Alexandria database"}, "ground_state": {"method": "r²SCAN", "program": "dft", "energy_above_hull_meV_per_atom": 79, "magnetic_order": "none"}, "notes_on_the_results": {"notes": ["The free electrons' plasma energy is 2.98 eV (3.5 along a, 2.4 along b and 2.9 along c). The plasmon is given for light polarised along a, where the crystal conducts best. That polarisation's ε₁ first rises through zero at 0.88 eV, but with an ε₂ of 40 that is too damped to count as a plasmon. The lowest zero that is sharp, or has little loss, is the plasmon at 13.77 eV.", "For light polarised along a, the ε₂ of the transitions between bands is already over 1 at 0.3 eV, the lowest energy that is looked at, so no onset is given. A clear window, in which it stays under 1 just above the plasmon, is looked for only where the plasmon lies under 5 eV.", "At 633 nm, depending on the polarisation, it reflects 51% along a, 52% along b and 56% along c, a contrast of 5 points.", "The absorption of a small sphere of it in water has no strong, clear peak between 0.5 and 5 eV, but rises to 43 μm² per μm³ by 5 eV. The sphere's plasmon needs ε₁ near −3.5 and a small ε₂.", "From 0.74 eV to 1.81 eV, ε₁ is negative for one polarisation and positive for another, and that is the widest of several such stretches. But to count as hyperbolic it has to be larger in size than ε₂ in both, and no such range is 0.05 eV wide. Within that stretch it comes nearest at 0.95 eV, where ε is 2.6 + 42i along a, 5.4 + 36i along b and −6.2 + 42i along c."]}, "run_times": {"this_property": ["r²SCAN single point with independent-particle optics (8 atoms, 512 k-points, 113 bands, k·p interpolation between the k-points): 1.7 min on 4 vCPUs (AMD EPYC)."]}}